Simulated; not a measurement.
{"formula": "LiZn(SO4)F", "space_group": "Pnma", "property": "lattice thermal conductivity", "of": {"temperature_K": 600}, "method": {"name": "the phonons' Boltzmann equation with three-phonon, four-phonon and isotope scattering, and wave-like tunnelling between branches, on forces from r²SCAN", "program": "The DFT code, phono3py 4.13 and FourPhonon 1.3, with our own scripts for the force constants", "known_error": "In our tests near 300 K, some in PBEsol, crystals that were too anharmonic for this method or had imaginary modes came out at 0.3 to 4 times the measured value."}, "notes": ["The crystal is taken as perfectly ordered, and any mixing of its elements on one kind of site, as in a solid solution, would usually lower the conductivity, and greatly if their masses differ widely.", "An element's sites are numbered in the order in which the structure lists them.", "Wavevectors q are in the reciprocal axes of the conventional cell.", "The remaining notes are on the crystal's structure and ground state.", "The gap in r²SCAN is typically 20 to 30% too narrow, by our tests."], "caution": "Some of these results are doubtful; see the notes after them.", "values": {"conductivity_W_per_m_K": null}, "structure": {"cell": {"a": 7.374, "b": 6.298, "c": 7.459}, "sites": [["Li", "4a", 0, 0, 0], ["Zn", "4c", 0.1378, 0.25, 0.2926], ["S", "4c", 0.3663, 0.25, 0.8556], ["O", "4c", 0.0326, 0.25, 0.5367], ["O", "4c", 0.2029, 0.25, 0.9696], ["O", "8d", 0.1348, 0.5618, 0.2355], ["F", "4c", 0.3984, 0.25, 0.3612]], "relaxed_in": "r²SCAN", "starting_structure": "a calculated one from the Materials Project"}, "ground_state": {"method": "r²SCAN", "program": "dft", "energy_above_hull_meV_per_atom": 0, "magnetic_order": "none"}, "notes_on_the_results": {"notes": ["The conductivity isn't settled, since at 600 K the calculated widths of its phonons are on average 21.8% of their frequencies, counting none as over 100%, and we trust this perturbation theory only up to 8%. Without four-phonon scattering, whose calculated rates are unsure once they are so high, the mean width would be 10.4%. The fitted force constants give no imaginary phonon.", "The solution itself came to 1.09 W/(m K), as a mean over directions. That and the figures below may be far off, and count as no values. In our tests, crystals that were too anharmonic mostly came out at 0.4 to 0.9 times their measured conductivities, but CuI at 4 times. The force constants were fitted to the forces in 46 randomly displaced supercells, with Born charges found by perturbation theory with r²SCAN.", "By direction, the solution came to 0.99 W/(m K) along a, 1.29 along b and 1.00 along c.", "The heat capacity is 3.37 MJ/(m³ K). In displacements as large as classical thermal motion's, the cubic forces are 21% of the harmonic ones. The strongest bonds set that figure, which says little of a loosely held atom. Over all the modes, most of which carry little heat, the phonons' widths are on average 21.8% of their frequencies, and would be 10.4% without four-phonon scattering. Four-phonon collisions make 39% of the scattering of those that carry the heat.", "Half of the heat is carried by phonons below 61 cm⁻¹, and nine tenths below 398, in a spectrum that reaches 1242 and whose widest gap runs from 658 to 1012. Half is carried by free paths of over 1.8 nm, in modes that hold 0.67% of the heat capacity. Half is carried by phonons that are faster than 2.6 km/s, and half by those that live longer than 0.69 ps. These medians follow whichever modes still carry the heat, so more scattering can raise them.", "By frequency, in steps of 200 cm⁻¹ from zero, the shares of the heat are 81, 10, 3, 2, 0 and 4%, with 1% above 1200. By branch, counted from the lowest at each wavevector, the first 6 carry 14, 28, 12, 5, 3 and 2%, and the other 90 together 36%.", "These are the 8 modes with the largest shares of the heat on this mesh of 175 wavevectors, each with its number of equivalent wavevectors, its frequency, speed and lifetime, and their joint share: branch 2 at q = (0, 1/7, 0), ×2, 28 cm⁻¹, 3.7 km/s, 5.8 ps, 5.2%; branch 2 at q = (1/5, 1/7, 0), ×4, 44 cm⁻¹, 3.6 km/s, 2.8 ps, 4.8%; branch 2 at q = (0, 0, 1/5), ×2, 31 cm⁻¹, 3.4 km/s, 4.3 ps, 4.2%; branch 2 at q = (1/5, 0, 0), ×2, 27 cm⁻¹, 2.9 km/s, 4.5 ps, 3.2%; branch 2 at q = (1/5, 0, 1/5), ×4, 40 cm⁻¹, 3.0 km/s, 2.4 ps, 3.1%; branch 3 at q = (0, 0, 1/5), ×2, 43 cm⁻¹, 4.2 km/s, 2.1 ps, 3.1%; branch 3 at q = (0, 1/7, 0), ×2, 51 cm⁻¹, 5.9 km/s, 1.1 ps, 2.5%; branch 1 at q = (0, 0, 1/5), ×2, 28 cm⁻¹, 3.0 km/s, 3.0 ps, 2.3%. The modes nearest Γ also stand for the longer waves that the mesh misses, so their shares, and those of the lowest frequencies, depend on the mesh. The four-phonon rates are sampled at random, so the lifetime and share of a mode that is scattered mostly that way can be far off.", "It would be 27% higher without four-phonon scattering, the same with one isotope of each element, and the same by relaxation times, which treat every collision as resisting the flow. Tunnelling between modes gives 71% of it, or 0.77 W/(m K), which is left out of the shares of the heat above. Our own correction for the longest sound waves, which phono3py's mesh samples poorly, gives 5% of the conductivity. In grains of 100 nm, whose walls scatter every phonon, it is 1.08 W/(m K), or 99% as much. That includes 0.77 W/(m K) of tunnelling, which was calculated again with the walls' scattering added to the modes' widths. Of the heat in those grains, tunnelling aside, half is carried below 66 cm⁻¹ and nine tenths below 420, and the lowest three branches carry 52%. With tunnelling, the conductivity within such a grain is 0.98 W/(m K) along a, 1.27 along b and 0.98 along c. Tunnelling isn't calculated again for the mean values without four-phonon scattering and with one isotope of each element, but is held at 0.77 W/(m K).", "By the fitted force constants, the lowest optical mode at Γ is 56 cm⁻¹, moving the atoms mostly along c, with 60% of its kinetic energy on Zn, 23% on O (11% on O3 and 11% on O1) and 10% on S; and the lowest mode of the waves that double the cell, at q = (1/2, 0, 0), is 42 cm⁻¹, moving the atoms mostly along c, with 51% of its kinetic energy on Zn, 29% on O (15% on O3 and 10% on O1) and 14% on S. A mode can be low because its atoms are heavy, so these shares needn't show which atom is held most loosely.", "At 600 K its phonons are strongly damped. Heat then also shifts their frequencies, which is left out, and can change the value by a third or more. The widths and the four-phonon share may be too high, and the conductivity too low, since the crystal has stiff bonds, with phonons up to 1242 cm⁻¹, and where such bonds swing, as in a molecular ion, this method can overstate four-phonon scattering.", "A separate calculation of its harmonic spectrum, by frozen waves, found no imaginary mode at its own wavevectors."]}, "run_times": {"this_property": ["Drawing of randomly displaced supercells: 2 s on 4 vCPUs (AMD EPYC).", "r²SCAN single point, 50 runs: from 7 s (160 atoms, 2 k-points) to 39 s (160 atoms, 2×2×2 k-mesh) on 16 vCPUs, summing to 12 min.", "r²SCAN DFPT permittivity and Born charges with their ground state (32 atoms, 36 k-points, further k-points of its own for the field's response): 15 s on 16 vCPUs (AMD EPYC).", "phono3py and FourPhonon, phonon Boltzmann transport with three-phonon scattering and randomly sampled four-phonon processes, after a fit of force constants to given forces (32 atoms, 175 three-phonon q-points): 8.0 min on 16 vCPUs (AMD EPYC).", "Together these used 5.4 vCPU-hours."]}}